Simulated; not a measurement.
{"formula": "Na2Ti3O7", "space_group": "P2_1/m", "property": "the gap and the moments in a hybrid functional", "method": {"name": "a hybrid functional, starting from the crystal as relaxed in r²SCAN", "program": "dft", "settings": {"hybrid": "r2SCAN0"}, "run_in": "r²SCAN0", "as_run": ["The DFT code calculated the crystal as relaxed in r²SCAN, with no atom moved, in r²SCAN0, which has 25% exact exchange at every range, with the rest of exchange and correlation from r²SCAN."], "in_general": "Bands and any moments are made self-consistent in the hybrid from the ground state's magnetic order, with atoms held and without spin–orbit coupling. The less a crystal screens, the more exact exchange it needs. In our tests against 125 nonmagnetic solids' measured gaps, HSE06 was mostly nearer where PBE0 gave under 5 eV, which averaged 0.5 too wide. PBE0 was nearer above. Beyond 6.5 eV both fell short. The DFT code gives the levels and the moments, and our own scripts find the band edges among them."}, "notes": ["The DFT code calculated the crystal as relaxed in r²SCAN, with no atom moved, in r²SCAN0, which has 25% exact exchange at every range, with the rest of exchange and correlation from r²SCAN."], "structure": {"cell": {"a": 8.551, "b": 3.784, "c": 9.137, "beta": 101.72}, "sites": [["Na", "2e", -0.0015, 0.25, 0.1585], ["Na", "2e", 0.1811, 0.25, 0.5854], ["Ti", "2e", 0.5313, 0.25, 0.2802], ["Ti", "2e", 0.6473, 0.25, 0.985], ["Ti", "2e", 0.7496, 0.25, 0.6763], ["O", "2e", 0.3034, 0.25, 0.3171], ["O", "2e", 0.415, 0.25, 0.0436], ["O", "2e", 0.5153, 0.25, 0.7535], ["O", "2e", 0.6497, 0.25, 0.4626], ["O", "2e", 0.7189, 0.25, 0.1876], ["O", "2e", 0.8255, 0.25, 0.9087], ["O", "2e", 0.9445, 0.25, 0.6532]], "relaxed_in": "r²SCAN", "starting_structure": "a measured one from the Crystallography Open Database"}, "values": {"band_gap_by_r²SCAN0_in_eV": 5.89}, "notes_on_the_results": {"notes": ["Band gap (r²SCAN0): 5.89 eV, indirect, from a point near k = (0.49, 0.41, −0.51) to the zone-boundary point k = (0, 0, 0.5). The least direct gap is 5.92 eV, at Γ. r²SCAN's own gap is 3.57 eV, from Γ to the zone-boundary point k = (0, 0, 0.5), and its least direct gap is 3.58 eV. Here k is in the reciprocal axes of the conventional cell."]}, "run_times": {"this_calculation": ["r²SCAN0 single point with band energies (24 atoms, 30 k-points, bands at 7 k-points): 90 s on 16 vCPUs (AMD EPYC)."]}}